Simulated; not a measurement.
{"formula": "BiSc3S6", "space_group": "P2_1/m", "property": "relaxed structure and formation energy", "method": {"name": "r²SCAN", "program": "dft", "known_error": "On compounds other than oxides and halides in our tests, it missed measured formation enthalpies by 0.06 eV per atom and volumes by 1.6% on average. Its competing phases and elements may have used any of our builds. Put on one zero, their energies agreed within 0.13 meV per atom in nine of ten, but about one magnetic run in fifty ended in another state."}, "notes": ["A learned potential took the relaxation's first steps, and DFT finished it. No distortion of lower symmetry was looked for, except any that an order of spins or orbitals brings, so the crystal may be unstable against one.", "The values with spin–orbit coupling rest on a further run, with no atom moved. All the others leave it out. In our tests on four compounds of Pb, formation energies lay 0.12 eV per atom below measured enthalpies on average without the coupling, and 0.03 below with it.", "The hull is built from a list of measured and predicted phases of these elements, in the same method. Most of those were relaxed by a learned potential and then loosely by DFT, which in a few left the potential's cell as it was.", "In our tests the cohesive energies of 22 transition metals missed by 0.4 eV per atom on average, and a compound carries its elements' errors in proportion.", "Without spin–orbit coupling, which lowers free atoms of Tl, Pb, Bi and Po, the cohesive energy is too high.", "A label such as Sc1 counts that element's sites, in the structure's order.", "Our list of phases has no other structure of this formula, so none was compared.", "Without spin–orbit coupling, the gap in r²SCAN of a compound of Pb, Bi or Po can be far wider than the real one, as it is in PbTe and Bi₂Te₃.", "With spin–orbit coupling a gap in r²SCAN is usually too narrow, so it needn't be nearer the real one than the gap without."], "values": {"formation_energy_eV_per_atom": -1.708, "energy_above_hull_meV_per_atom": 47, "cohesive_energy_eV_per_atom": 4.92, "band_gap_eV": 1.84, "gap_is_direct": false, "least_direct_gap_eV": 1.86, "density_g_per_cm3": 4.24, "volume_Å3_per_atom": 21.0, "magnetic_order": "none", "formation_energy_with_spin_orbit_eV_per_atom": -1.672, "band_gap_with_spin_orbit_eV": 1.56, "least_direct_gap_with_spin_orbit_eV": 1.65, "dimensions_of_bonding": 3, "is_polar": false, "nearest_neighbours_Å": {"Sc–S": 2.52, "Bi–S": 2.76}, "neighbours": {"Bi": "8 S at 2.76 to 3.15 Å", "Sc1 and Sc2": "6 S at 2.57 to 2.63 Å [ScS₆ octahedron, angles 83 to 98°]", "Sc3": "7 S at 2.52 to 2.87 Å", "S1": "3 Bi (2 at 2.76 and 1 at 2.86 Å) and 2 Sc at 2.87 Å", "S2 and S3": "4 Sc at 2.52 to 2.75 Å", "S4": "3 Sc (2 at 2.59 and 1 at 2.68 Å) and 2 Bi at 3.15 Å", "S5": "3 Sc (2 at 2.57 and 1 at 2.62 Å) and 1 Bi at 2.82 Å", "S6": "3 Sc (1 at 2.58 and 2 at 2.59 Å) and 2 Bi at 3.01 Å"}, "shortest_distances_of_other_pairs_Å": {"Bi–Sc": 3.8, "Bi–Bi": 3.81, "Sc–Sc": 3.81}, "lowest_mixture_of_other_formulas": [{"formula": "Sc2S3", "space_group": "Fddd", "share_of_atoms": 0.75, "formation_energy_eV_per_atom": -2.197, "structure_is_from": "the Materials Project"}, {"formula": "Bi2S3", "space_group": "Pnma", "share_of_atoms": 0.25, "formation_energy_eV_per_atom": -0.427, "structure_is_from": "the Materials Project"}], "energy_above_that_mixture_meV_per_atom": 47}, "structure": {"cell": {"a": 10.748, "b": 3.813, "c": 10.882, "beta": 109.63}, "sites": [["Bi", "2e", 0.0355, 0.25, 0.1917], ["Sc", "2e", 0.1607, 0.25, 0.5858], ["Sc", "2e", 0.4416, 0.25, 0.337], ["Sc", "2e", 0.6693, 0.25, 0.9953], ["S", "2e", 0.1223, 0.25, 0.97], ["S", "2e", 0.3911, 0.25, 0.5576], ["S", "2e", 0.4801, 0.25, 0.1144], ["S", "2e", 0.7215, 0.25, 0.7715], ["S", "2e", 0.7976, 0.25, 0.247], ["S", "2e", 0.9197, 0.25, 0.5837]], "relaxed_in": "r²SCAN", "before_relaxation": {"source": "a calculated one from the Alexandria database", "space_group": "P2_1/m", "cell": {"a": 10.762, "b": 3.818, "c": 10.916, "beta": 109.62}, "sites": [["Bi", "2e", 0.0371, 0.25, 0.1922], ["Sc", "2e", 0.1604, 0.25, 0.5863], ["Sc", "2e", 0.442, 0.25, 0.3374], ["Sc", "2e", 0.6696, 0.25, 0.9956], ["S", "2e", 0.1234, 0.25, 0.971], ["S", "2e", 0.3911, 0.25, 0.5573], ["S", "2e", 0.4806, 0.25, 0.1147], ["S", "2e", 0.7221, 0.25, 0.7716], ["S", "2e", 0.7971, 0.25, 0.2468], ["S", "2e", 0.919, 0.25, 0.5837]]}}, "notes_on_the_results": {"notes": ["Through its 8 S, Bi shares faces with 2 Bi and 1 Sc, edges with 2 Bi and 6 Sc, and corners with 6 Sc. Through its 6 S, Sc1 shares edges with 3 Bi and 4 Sc, and corners with 2 Bi and 5 Sc (Sc–S–Sc 119 to 130°). Through its 6 S, Sc2 shares edges with 1 Bi and 6 Sc, and corners with 2 Bi and 4 Sc (Sc–S–Sc 119 to 145°). Through its 7 S, Sc3 shares a face with 1 Bi, edges with 2 Bi and 6 Sc, and corners with 2 Bi and 3 Sc.", "The formation energy is relative to rhombohedral Bi, hcp Sc (ferromagnetic in r²SCAN, unlike the real metal; the moments lower that metal by about 40 meV per Sc atom) and orthorhombic S₈.", "No moments survive from a start with parallel spins.", "The band gap is indirect, from a point near k = (0.34, 0, −0.05) to Γ. At their nearest, the two edges' k-points lie 0.20 Å⁻¹ apart. The least direct gap lies at a point near k = (0.27, 0, −0.07). Here k is in the reciprocal axes of the conventional cell."]}, "run_times": {"relaxation_and_ground_state": ["The learned potential PET-MAD, first guess at the structure, which DFT may not use (20 atoms): 11 s on 4 vCPUs (Intel Xeon).", "r²SCAN single point (20 atoms, 24 k-points, spin-polarised): 3 s on one H100 GPU.", "r²SCAN single point, 2 runs (20 atoms): 13 s (18 k-points) and 37 s (90 k-points) on 4 vCPUs (Intel Xeon).", "r²SCAN relaxation (20 atoms, 24 k-points, 6 steps): 36 s on 4 vCPUs (Intel Xeon 6975P-C).", "r²SCAN single point with band energies, 3 runs (20 atoms, 24 k-points): from 25 s (bands at 22 k-points) to 78 s (bands at 72 k-points) on 4 vCPUs, summing to 2.2 min.", "r²SCAN+SOC single point with band energies (20 atoms, 18 k-points, bands at 12 k-points): 13 s on 16 vCPUs (AMD EPYC).", "r²SCAN+SOC single point with band energies (20 atoms, 18 k-points, with a search for the band edges over many further k-points): 4 s on one H100 GPU.", "Together these used 19 vCPU-minutes and 7 s of an H100."]}}